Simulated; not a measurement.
{"formula": "Ba3(AsO4)2", "space_group": "R-3m", "property": "point defect", "of": {"defect": "C on O's site", "site": ["O", "6c", 0, 0, 0.3279]}, "method": {"name": "r²SCAN supercell at one k-point, searched from several starting structures in PBEsol, corrected for its size, and set against HSE06's band edges", "program": "VASP 6.6.1, with our DFT code for the band edges and the permittivity, and pydefect 0.10.1 for the correction", "known_error": "Twenty-four acceptors' levels were 0.26 eV from measured ones on average, and mostly too deep; formation energies were 0.5 eV off for Schottky and Frenkel pairs, nearly all in halides, and a like calculation of neutral oxygen vacancies was 0.8 eV off."}, "notes": ["The remaining notes are on the crystal's structure and ground state.", "The gap in r²SCAN is typically 20 to 30% too narrow, by our tests."], "caution": "Some of these results are doubtful; see the notes after them.", "structure": {"cell": {"a": 5.783, "c": 21.291}, "sites": [["Ba", "3a", 0, 0, 0], ["Ba", "6c", 0, 0, 0.2061], ["As", "6c", 0, 0, 0.4071], ["O", "6c", 0, 0, 0.3279], ["O", "18h", 0.1595, 0.8405, 0.5659]], "relaxed_in": "r²SCAN", "starting_structure": "a measured one from the Crystallography Open Database"}, "values": {"stable_charges": null, "transition_levels": null, "formation_energy_with_fermi_level_at_valence_band_top_eV": null, "formation_energy_with_fermi_level_in_mid_gap_eV": null}, "ground_state": {"method": "r²SCAN", "program": "our DFT code", "energy_above_hull_meV_per_atom": 0, "magnetic_order": "none"}, "notes_on_the_results": {"notes": ["Charges from +4 to −2 were calculated, in a supercell of 52 atoms whose images lie 9.7 Å apart. There, at one mean-value k-point, away from Γ, VASP relaxed 25 defect structures with PBEsol, and then, with r²SCAN, the best at each charge that the defect held. A relaxation stops, often at its first step in the second functional, once it is predicted to gain under 4 meV more in the first or 8 meV in the second, and that gain is counted. One that runs out of steps may have up to 50 meV left. The size correction (after Kumagai and Oba) uses a static permittivity of 10 to 23 by axis. Of two sites it is on the one that is lowest at a charge of −2, by 0.34 eV in PBEsol. Its other charges were started only there, and on another site its levels may differ.", "The band edges are HSE06's, by our DFT code, 6.3 eV apart. Aligned by the mean electrostatic potential, HSE06's valence-band top lies 0.82 eV below r²SCAN's, and its conduction-band bottom 0.34 eV above r²SCAN's, whose gap is 5.12 eV with the supercell's settings. Unless it is said below, a deep level stays put while those edges move, so its depth changes by that edge's shift.", "The defect's levels aren't settled, since at a charge of +4 the whole cell rearranged. Started from the same rearrangement, the perfect supercell gains nothing that matters in PBEsol, so the rearrangement is the defect's own, and reaches too far for this cell.", "The study goes on without counting those runs of the defect, so none of the numbers below is settled. As the Fermi level rises through the gap, the defect's charge goes from +4 to +2, then +1, then −1, then −2. (+4/+2) lies 1.70 eV above the valence-band top and 4.58 eV below the conduction-band bottom. It takes more than one electron at once, but there the charge +3 lies 0.09 eV higher, so near that a negative U isn't shown. (+2/+1) lies 2.98 eV above the valence-band top and 3.30 eV below the conduction-band bottom. (+1/−1) lies 3.80 eV above the valence-band top and 2.48 eV below the conduction-band bottom. It takes more than one electron at once (negative U), and there the charge 0 lies 0.41 eV higher. (−1/−2) lies 4.96 eV above the valence-band top and 1.32 eV below the conduction-band bottom.", "At a charge of −2, it has 1 O at 1.46 Å and 1 As at 1.85 Å, where O had 1 As at 1.69 Å, and lies 0.4 Å off the site, and one O atom has moved 1.5 Å towards the defect's site. At a charge of −1, with one unpaired electron and 80% of the atoms' spin on one C and one O, it has 1 O at 1.34 Å, where O had 1 As at 1.69 Å (of which 1 As is now 1.94 Å away), and lies 0.5 Å off the site, and one O atom has moved 1.6 Å towards the defect's site. At a charge of +1, with one unpaired electron and 74% of the atoms' spin on one C, one O and one As, it has 1 O at 1.18 Å, where O had 1 As at 1.69 Å (of which 1 As is now 2.10 Å away), and lies 2.0 Å off the site, and one As atom has moved 1.0 Å off its site. At a charge of +2, it has 1 O at 1.16 Å, where O had 1 As at 1.69 Å (of which 1 As is now 2.49 Å away), and lies 1.9 Å off the site, and one As atom has moved 1.4 Å off its site. At a charge of +4, it has 2 O at 1.22 to 1.28 Å, where O had 1 As at 1.69 Å (of which 1 As is now 2.02 Å away), and lies 1.4 Å off the site, and one As atom has moved 1.1 Å off its site.", "Formation energy, not settled: 4.29 eV with the Fermi level in mid-gap (−5.23 eV at the valence-band top and 1.15 eV at the conduction-band bottom), under the conditions of growth that favour the defect most, with chemical potentials, counted from the elements at 0 K, of −0.35 eV for C and −2.91 eV for O, in equilibrium with solid Ba₃As₁₄ from the Materials Project, solid Ba₃As₂O₆ (structure by analogy) and solid BaCO₃ from the Materials Project. Where the energy is below zero, the defect would form until it had moved the Fermi level.", "At a charge of +2 the defect can capture an electron from the conduction-band bottom, which frees 3.30 eV. Its luminescence isn't settled, since its levels aren't, so these numbers are only for information. The atoms then move, by 6.1 amu^½ Å in mass-weighted distance, and give 1.67 eV to phonons, so the emission peaks at 1.64 eV. Of that relaxation, 0.48 eV is the correction for the cell's size, mostly for the ions' polarisation beyond it. The motion and its forces are only those within the cell. By the forces that set off that motion, the phonons' mean energy is 77 meV, and so the Huang–Rhys factor is 22. That makes the band 0.84 eV wide at half its height in the cold, and 0.89 eV at 300 K. The two states' parabolas cross 0.40 eV up, which is the classical barrier to capture without light. Any error in HSE06's gap passes into these energies.", "At a charge of +4 at least one starting structure didn't settle, or rearranged the whole cell, and is left out.", "These further numbers aren't settled. Another state at a charge of +4 isn't counted, since the whole cell rearranged. If it is counted, then by r²SCAN's own states, at +4, +3, +2, +1, 0, −1 and −2, (+4/+2) lies 2.06 eV above the valence-band top.", "No charge more positive than +4 was calculated, though it may reach one, so a level may be missing, and the formation energy too high. At a charge of +1 it has moved so far that it is really an interstitial beside a vacancy. Only the nearest neighbours are listed, so longer bonds may be left out."]}, "run_times": {"this_property": ["Our DFT code, r²SCAN single point (13 atoms, 4×4×4 k-mesh): 7 s on 4 vCPUs (AMD EPYC).", "Our DFT code, HSE06 single point with band energies (13 atoms, 25 k-points, bands at 1 k-point): 20 s on 16 vCPUs (AMD EPYC).", "Our DFT code, r²SCAN single point with band energies (13 atoms, 108 k-points, bands at 4 k-points): 11 s on 4 vCPUs (AMD EPYC).", "Our DFT code, r²SCAN DFPT Γ-point phonons, permittivity and Born charges with their ground state (13 atoms, 4×4×4 k-mesh, further k-points of its own for the field's response): 24 s on 16 vCPUs (AMD EPYC).", "pydefect, finite-size charge corrections, 29 runs: 2 to 4 s each on 4 vCPUs, summing to 74 s.", "Its runs, timed or not, include those on the perfect crystal, and any on an element, but not those behind its hull of competing phases."]}}